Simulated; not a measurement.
{"material": "PdGa₅ on Si(111)", "family": "metallic compounds on silicon and germanium", "design": {"semiconductor": "Si", "face": "(111)", "contact": "PdGa5"}, "name": "PdGa₅ on Si(111)", "semiconductor": "Si", "semiconductor_face": "(111)", "contact": "PdGa5", "contact_structure": "relaxed from COD 1522867", "contact_space_group": "I4/mcm", "spin": "none, so any magnetic order is left out", "terminating_element": null, "segregated_element": null, "method": "Periodic cells of alternating semiconductor and contact, each with two interfaces and its own orientation of the contact, which takes the strain. The learned potential PET-MAD chose each cell's endings and arrangement. Our DFT code then relaxed all but the semiconductor's middle in r²SCAN (PAW, 480 eV). A barrier joins r²SCAN's Fermi level to the bulk's HSE06 band edges through the electrostatic potential in that middle, with spin–orbit coupling in the valence edge. It and the interface energy are means of the cell's two interfaces. The interface energy is against the bulk semiconductor and the strained contact, whose strain energy is the learned potential's, at the chemical potentials given, which are in the middle of any range that is left free, and against the pure element for any added atoms. That with no reservoir has each cell at the potentials that favour it least, of those that the two crystals allow. A relaxation has settled once its forces are under 0.12 eV/Å and the next step promises under 0.03 eV, or once they are under 0.35 eV/Å and two steps have gained under 0.03 eV.", "check_against_measurements": {"summary": "This method failed its comparison with measurements on such contacts. Against published barriers of 12 compound contacts on Si and Ge, half of them sputtered nitrides and most with one reading, it was 0.30 eV off (root mean square). The difference between two contacts was 0.36 eV off, which is worse than the 0.26 eV of predicting none, and had the right sign in only 7 of 18 pairs that differ by 0.2 eV or more. Three of the nitrides, including the worst miss, had an amorphous layer at the interface, which the calculation lacks, but it fails without them too. SiGe and interface energies are unchecked. So these values are this method's, and aren't known to be a real contact's.", "properties": {}}, "notes": ["with one cell, the barrier is that of the arrangement found, and another search could give a different one", "every interface is clean and at 0 K; the search lets the outer 3 to 4 Å of each crystal mix, which for a reactive metal can take up most or all of the contact, as that may be only 11 Å thick", "the search is short and can miss the lowest arrangement, and the barriers have no image lowering or band bending", "the k-mesh is shifted to leave out the zone's centre, so states at a band's very edge aren't sampled; a negative barrier means that the Fermi level lies in the band, and its size is rough", "VASP supplied the band edges' small steps from the k-mesh to the true extrema, and the spin–orbit shift"], "caution": "Some of these results are doubtful; see the notes after them.", "electron_barrier_eV": 0.75, "hole_barrier_eV": 0.37, "hse06_band_gap_eV": 1.12, "interface_energy_J_per_m2": 0.41, "interface_energy_with_no_reservoir_J_per_m2": 0.77, "values_are": "means over the cells", "cells_without_a_result": 0, "barrier_standard_error_eV": 0.15, "barrier_standard_error_is": "from the difference between a cell's two interfaces", "chemical_potentials_against_the_elements_eV": {"Si": 0.0, "Pd": -0.66, "Ga": -0.13}, "cells": [{"contact_face": "(101)", "contact_strains_percent": [3.5, -2.4], "area_angstrom2": 38.4, "formula": "Ga27Pd8Si48", "electron_barrier_eV": 0.75, "hole_barrier_eV": 0.37, "interface_energy_J_per_m2": 0.41, "rough_electron_barriers_at_the_semiconductors_upper_and_lower_faces_from_the_field_in_its_middle_eV": [0.9, 0.6], "k_mesh": [6, 6, 1], "largest_force_eV_per_angstrom": 0.088, "relaxation_settled": true, "thickest_mixed_layer_angstrom": 0.0, "contact_atoms": 35, "contact_atoms_over_3.6_angstrom_from_the_semiconductors": 26, "structure_from_the_learned_potential": {"lattice_angstrom": [[0.0, 6.662, 0.0], [-5.77, -3.331, 0.0], [1.23, -0.454, 41.069]], "species": ["Ga", "Pd", "Ga", "Ga", "Ga", "Ga", "Pd", "Pd", "Ga", "Ga", "Pd", "Si", "Si", "Si", "Si", "Si", "Si", "Si", "Si", "Si", "Si", "Si", "Si", "Si", "Si", "Si", "Si", "Si", "Si", "Si", "Si", "Si", "Si", "Si", "Si", "Si", "Si", "Si", "Si", "Si", "Si", "Si", "Si", "Si", "Si", "Si", "Si", "Si", "Si", "Si", "Si", "Si", "Si", "Si", "Si", "Si", "Si", "Si", "Si", "Ga", "Ga", "Pd", "Ga", "Ga", "Ga", "Ga", "Pd", "Ga", "Ga", "Ga", "Ga", "Ga", "Pd", "Ga", "Ga", "Ga", "Ga", "Ga", "Pd", "Ga", "Ga", "Ga", "Ga"], "cartesian_positions_angstrom": [[-3.144, 1.023, -16.951], [-1.883, 5.381, -16.751], [-0.319, 1.015, -16.34], [-2.148, 2.912, -15.496], [-5.458, 1.23, -15.364], [-3.658, -0.929, -15.024], [-0.116, 2.02, -14.012], [-1.695, 4.642, -13.748], [-4.161, 3.397, -13.622], [-1.943, 0.5, -13.479], [-4.464, 0.901, -13.123], [-5.746, -1.131, -11.594], [-1.82, 5.485, -11.426], [-3.822, 2.274, -11.265], [-3.801, -0.063, -10.691], [-1.826, 3.293, -10.602], [-5.754, 3.369, -10.558], [-3.849, -0.002, -8.291], [-1.907, 3.326, -8.243], [-5.774, 3.349, -8.217], [-5.759, 1.113, -7.466], [-3.835, 4.447, -7.465], [-1.936, 1.109, -7.458], [-1.923, 1.11, -5.104], [-3.846, -2.221, -5.104], [0.0, 4.442, -5.104], [0.0, 2.221, -4.318], [-1.923, -1.11, -4.318], [-3.846, 2.221, -4.318], [0.0, 2.221, -1.963], [-1.923, -1.11, -1.963], [-3.846, 2.221, -1.963], [-3.846, 0.0, -1.178], [0.0, 6.662, -1.178], [-1.923, 3.331, -1.178], [-3.846, 0.0, 1.178], [0.0, 6.662, 1.178], [-1.923, 3.331, 1.178], [-1.923, 1.11, 1.963], [-3.846, -2.221, 1.963], [0.0, 4.442, 1.963], [-1.923, 1.11, 4.318], [-3.846, -2.221, 4.318], [0.0, 4.442, 4.318], [0.0, 2.221, 5.104], [-1.923, -1.11, 5.104], [-3.846, 2.221, 5.104], [-1.941, -1.103, 7.459], [-5.757, -1.122, 7.463], [-3.864, 2.217, 7.464], [-1.919, 3.325, 8.191], [-0.021, 6.651, 8.276], [-3.854, 0.009, 8.295], [-1.925, 3.312, 10.522], [-0.05, 0.009, 10.654], [-3.838, 0.032, 10.682], [-3.843, 4.424, 11.298], [-0.047, 4.434, 11.433], [-1.925, 1.168, 11.537], [-3.393, 3.91, 13.585], [-0.751, 3.894, 13.784], [-1.896, 1.643, 13.895], [-4.204, 1.526, 14.509], [-2.314, -0.701, 14.797], [-5.623, -2.734, 14.891], [-1.545, 2.589, 16.211], [-0.077, 4.89, 16.356], [-4.561, -0.719, 16.512], [-3.772, 2.569, 17.622], [-2.263, 5.043, 17.41], [-0.398, 0.574, 17.656], [-5.542, 0.628, 18.81], [-4.049, -1.759, 19.064], [-2.746, 0.588, 19.177], [-1.994, 3.942, 20.346], [-0.398, 1.632, 20.247], [-4.449, 2.571, 20.372], [-3.747, -0.744, 21.511], [-2.351, 1.552, 21.69], [-0.922, 5.887, 21.849], [-0.197, 2.592, 22.975], [-4.254, 1.707, 23.196], [-2.714, 3.982, 23.086]]}, "structure_relaxed_in_r2scan": {"lattice_angstrom": [[0.0, 6.662, 0.0], [-5.77, -3.331, 0.0], [1.173, -0.51, 41.132]], "species": ["Ga", "Pd", "Ga", "Ga", "Ga", "Ga", "Pd", "Pd", "Ga", "Ga", "Pd", "Si", "Si", "Si", "Si", "Si", "Si", "Si", "Si", "Si", "Si", "Si", "Si", "Si", "Si", "Si", "Si", "Si", "Si", "Si", "Si", "Si", "Si", "Si", "Si", "Si", "Si", "Si", "Si", "Si", "Si", "Si", "Si", "Si", "Si", "Si", "Si", "Si", "Si", "Si", "Si", "Si", "Si", "Si", "Si", "Si", "Si", "Si", "Si", "Ga", "Ga", "Pd", "Ga", "Ga", "Ga", "Ga", "Pd", "Ga", "Ga", "Ga", "Ga", "Ga", "Pd", "Ga", "Ga", "Ga", "Ga", "Ga", "Pd", "Ga", "Ga", "Ga", "Ga"], "cartesian_positions_angstrom": [[-3.162, 1.048, -16.956], [-1.851, 5.413, -16.736], [-0.322, 1.056, -16.398], [-2.11, 2.932, -15.515], [-5.433, 1.315, -15.384], [-3.685, -0.915, -15.022], [-0.115, 1.994, -13.968], [-1.709, 4.69, -13.754], [-4.149, 3.354, -13.704], [-1.95, 0.495, -13.461], [-4.495, 0.908, -13.115], [-5.748, -1.149, -11.548], [-1.83, 5.478, -11.404], [-3.835, 2.272, -11.26], [-3.797, -0.064, -10.677], [-1.831, 3.29, -10.599], [-5.769, 3.361, -10.536], [-3.859, -0.014, -8.278], [-1.917, 3.313, -8.239], [-5.784, 3.34, -8.2], [-5.765, 1.102, -7.467], [-3.839, 4.436, -7.466], [-1.942, 1.101, -7.455], [-1.923, 1.11, -5.104], [-3.846, -2.221, -5.104], [0.0, 4.442, -5.104], [0.0, 2.221, -4.318], [-1.923, -1.11, -4.318], [-3.846, 2.221, -4.318], [0.0, 2.221, -1.963], [-1.923, -1.11, -1.963], [-3.846, 2.221, -1.963], [-3.846, 0.0, -1.178], [0.0, 6.662, -1.178], [-1.923, 3.331, -1.178], [-3.846, 0.0, 1.178], [0.0, 6.662, 1.178], [-1.923, 3.331, 1.178], [-1.923, 1.11, 1.963], [-3.846, -2.221, 1.963], [0.0, 4.442, 1.963], [-1.923, 1.11, 4.318], [-3.846, -2.221, 4.318], [0.0, 4.442, 4.318], [0.0, 2.221, 5.104], [-1.923, -1.11, 5.104], [-3.846, 2.221, 5.104], [-1.937, -1.091, 7.46], [-5.757, -1.116, 7.463], [-3.861, 2.225, 7.467], [-1.91, 3.336, 8.18], [-0.015, 6.658, 8.27], [-3.852, 0.016, 8.28], [-1.907, 3.318, 10.516], [-0.038, 0.019, 10.647], [-3.826, 0.046, 10.665], [-3.823, 4.436, 11.265], [-0.025, 4.45, 11.419], [-1.913, 1.175, 11.483], [-3.442, 3.897, 13.549], [-0.778, 3.918, 13.763], [-1.885, 1.654, 13.858], [-4.188, 1.504, 14.486], [-2.346, -0.69, 14.694], [-5.624, -2.734, 14.955], [-1.52, 2.598, 16.183], [-0.045, 4.869, 16.362], [-4.528, -0.736, 16.455], [-3.714, 2.532, 17.613], [-2.228, 5.128, 17.416], [-0.352, 0.546, 17.681], [-5.512, 0.637, 18.798], [-4.043, -1.79, 19.057], [-2.715, 0.566, 19.188], [-1.976, 3.964, 20.384], [-0.4, 1.644, 20.246], [-4.464, 2.573, 20.384], [-3.752, -0.769, 21.556], [-2.33, 1.542, 21.73], [-0.929, 5.885, 21.907], [-0.204, 2.538, 23.019], [-4.353, 1.619, 23.113], [-2.737, 3.941, 23.132]]}}], "notes_on_the_results": {"notes": ["at hole barriers under 0.25 eV the Fermi level is inside r²SCAN's own valence band, whose holes may hold the barrier up", "the search could add or remove atoms at the chemical potentials given, as if from a reservoir, and the interface energy includes what that gained; had the two crystals been their only source, with pure elements left over, the same cells would give 0.77 J/m², or less if those elements reacted in turn"]}, "run_times": ["structure search with the learned potential PET-MAD (83 atoms): 294 s on 16 vCPUs (Intel Xeon).", "r²SCAN relaxation in our DFT code (83 atoms): 40 s on 16 vCPUs (AMD EPYC).", "r²SCAN single point in our DFT code (83 atoms): 335 s on 16 vCPUs (AMD EPYC)."]}